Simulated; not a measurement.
{"formula": "C16H6F4N4", "space_group": "P2_1/c", "property": "spin–orbit splittings at the band edges", "method": {"name": "r²SCAN with spin–orbit coupling", "program": "dft", "known_error": "In our tests on 11 semiconductors with no atom heavier than tellurium, r²SCAN's split-off energies were typically 5% under the measured ones (in Carrier and Wei, arXiv:cond-mat/0403409), while its gaps are usually too narrow, and its spin splittings have had only one test against measurement (Sakano et al., arXiv:1205.3005)."}, "notes": ["The bands, and so the gap, were made self-consistent with spin–orbit coupling, with no atom moved.", "The crystal has an inversion, which with time reversal keeps every level twofold, so no band's spins are split.", "Coordinates of k are in the reciprocal axes of the conventional cell.", "The remaining notes are on the crystal's structure and ground state.", "In a crystal of molecules, the gap in r²SCAN+rVV10 was typically 35 to 45% narrower than by G₀W₀ in our tests."], "values": {"r²SCAN_gap_without_the_coupling_eV": 2.87, "r²SCAN_gap_with_the_coupling_eV": 2.87, "valence_top_at": "Γ", "conduction_bottom_at": "zone-boundary point k = (0.5, 0, 0)", "valence_spin_splitting_meV": 0, "valence_spin_splitting_coefficient_α_eV_Å": 0, "conduction_spin_splitting_meV": 0, "conduction_spin_splitting_coefficient_α_eV_Å": 0}, "structure": {"cell": {"a": 13.109, "b": 6.177, "c": 7.744, "beta": 91.19}, "sites": [["C", "4e", 0.0271, 0.0105, 0.329], ["C", "4e", 0.0769, 0.508, 0.1329], ["C", "4e", 0.1013, 0.0038, 0.4578], ["C", "4e", 0.1535, 0.5164, 0.2626], ["C", "4e", 0.2222, 0.5238, 0.3698], ["C", "4e", 0.3035, 0.5314, 0.4905], ["C", "4e", 0.3387, 0.1327, 0.1044], ["C", "4e", 0.3698, 0.7039, 0.5233], ["H", "4e", 0.3075, 0.2076, 0.6228], ["H", "4e", 0.3724, 0.636, 0.9682], ["H", "4e", 0.4934, 0.733, 0.701], ["N", "4e", 0.4191, 0.0665, 0.1973], ["N", "4e", 0.4369, 0.6383, 0.6444], ["F", "4e", 0.0556, 0.0189, 0.165], ["F", "4e", 0.1989, 0.0106, 0.4134]], "relaxed_in": "r²SCAN+rVV10", "starting_structure": "a measured one from the Crystallography Open Database"}, "ground_state": {"method": "r²SCAN+rVV10", "program": "dft", "energy_above_hull_meV_per_atom": 458, "magnetic_order": "none"}, "notes_on_the_results": {"notes": ["Without the coupling, neither edge is a threefold level that lies clear of the other bands, so no split-off energy is given.", "The remaining notes are on the crystal's structure and ground state.", "Its volume ends 6% smaller than in the measured structure from which it began. The calculation leaves out thermal and zero-point expansion."]}, "run_times": {"this_property": ["r²SCAN single point, 2 runs (60 atoms): 9 s (18 k-points) and 13 s (64 k-points) on 16 vCPUs.", "r²SCAN single point with band energies, 2 runs (60 atoms, 18 k-points): 7 s (bands at 10 k-points) and 27 s (bands at 44 k-points) on 16 vCPUs.", "r²SCAN+SOC single point with band energies (60 atoms, 18 k-points, with a search for the band edges over many further k-points): 51 s on 16 vCPUs (Intel Xeon).", "Together these used 29 vCPU-minutes."]}}